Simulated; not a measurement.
{"formula": "Sr2Cu2GaAlO7", "space_group": "Ima2", "property": "orbital make-up of the electronic states", "method": {"name": "r²SCAN+U (U = 3 eV on Cu), with Löwdin's projections of the states", "program": "our DFT code", "known_error": "In our tests on eleven compounds of Cr to Ni, VASP's U, which acts on other orbitals than our DFT code's, gave the d states 1 to 9 points more of the valence edge, in one made the lowest empty state another band's, and moved the d states' centre up by up to 0.4 eV and the anion's p down by up to 0.6 in the five where those were compared, while another choice of orbitals often changes a share by 10 to 60% of itself."}, "notes": ["Our DFT code projects the states on free atoms' orbitals, made orthogonal by Löwdin's method, and our own script averages over energy, so counts and shares are approximate.", "A shell's centre is the mean energy of the middle 80% of its filled states, over all its element's atoms, and its marks are the means around their 10% and 90% points. Its count includes its share of the bonds, so a formally empty shell has one too.", "What a shell has below the lowest energy that is counted, as in the 2s bands of N, O and F, is left out, so its count can be short.", "Energies are from the valence-band top, and states are counted down to −12 eV, or −17 for Ga 4s. A shell may have gaps between its marks, so its centre is a mean and needn't be a level. Weight in a distant band can pull a mark far out, and the centre too.", "The U lowers the filled states of the shell that it acts on and raises the empty ones, so these figures depend on its size.", "The shares of the highest filled and the lowest empty state are means over any states that are degenerate with them. Those within 0.3 eV can differ, since a flatter band nearby can outweigh that state.", "The rest of the states lies in shells that aren't named, such as most elements' outer s, or in no orbital, as between the atoms. Most metals' empty p shells aren't projected on, so their neighbours' counts and shares take in part of that weight.", "The empty d shell of Sr is projected on for the shares, and not for the counts.", "The d shell of Sr is wide enough to take in part of the neighbours' states, so its weight in the filled states can be too high.", "The remaining notes are on the crystal's structure and ground state.", "In our tests on ten oxides and oxychlorides of divalent Cu, the gap in r²SCAN with a U missed measured ones by 0.4 eV on average, and was from 1.0 too narrow to 0.4 too wide.", "r²SCAN+U can choose the wrong magnetic order, or give one to a crystal that really has none."], "caution": "The crystal's structure or ground state is in some doubt; see the notes after the results.", "values": {"filled_shells": {"Cu 3d": {"electrons_per_atom": 9.2, "centre_eV": -3.51, "lower_mark_eV": -5.5, "upper_mark_eV": -1.4}, "Ga 4s": {"electrons_per_atom": 0.5, "centre_eV": -5.2, "lower_mark_eV": -7.0, "upper_mark_eV": -3.3}, "Ga 4p": {"electrons_per_atom": 0.8, "centre_eV": -2.86, "lower_mark_eV": -4.2, "upper_mark_eV": -1.6}, "Al 3p": {"electrons_per_atom": 0.7, "centre_eV": -4.1, "lower_mark_eV": -5.9, "upper_mark_eV": -1.7}, "O 2p": {"electrons_per_atom": 5.2, "centre_eV": -2.29, "lower_mark_eV": -5.2, "upper_mark_eV": -0.6}}, "shares_within_0.3_eV_of_the_valence_band_top_percent": {"O 2p": 79, "Cu 3d": 16, "Sr 4d": 1, "the rest": 3}, "shares_within_0.3_eV_of_the_conduction_band_bottom_percent": {"Cu 3d": 61, "O 2p": 31, "Al 3p": 1, "the rest": 7}, "shares_of_the_highest_filled_state_percent": {"O 2p": 77, "Cu 3d": 18, "Sr 4d": 1, "the rest": 4}, "shares_of_the_lowest_empty_state_percent": {"Cu 3d": 60, "O 2p": 30, "the rest": 9}}, "structure": {"cell": {"a": 22.707, "b": 5.362, "c": 5.274}, "sites": [["Sr", "8c", 0.1492, 0.0143, 0], ["Cu", "8c", 0.0601, 0.5011, 0.009], ["Ga", "4b", 0.25, 0.5695, 0.9595], ["Al", "4a", 0, 0, 0.0087], ["O", "4b", 0.25, 0.6096, 0.604], ["O", "8c", 0.054, 0.1785, 0.1875], ["O", "8c", 0.0547, 0.677, 0.3327], ["O", "8c", 0.1738, 0.0329, 0.5209]], "relaxed_in": "r²SCAN+U (U = 3 eV on Cu)", "starting_structure": "a calculated one from the Alexandria database"}, "ground_state": {"method": "r²SCAN+U", "program": "our DFT code", "energy_above_hull_meV_per_atom": 74, "magnetic_order": "antiferromagnetic"}, "notes_on_the_results": {"notes": ["The remaining notes are on the crystal's structure and ground state.", "The electrons with a U may settle in several states, and this is the lowest that a search found in this cell."]}, "run_times": {"this_property": ["Our DFT code, r²SCAN+U single point with density of states, 2 runs (26 atoms, 5×5×5 k-mesh, 11×11×11 k-mesh for the density of states, spin-polarised): 8.1 min each on 16 vCPUs (AMD EPYC).", "Of these, the runs added for the analysis of the shells (methods run: r²SCAN+U) used 2.2 vCPU-hours.", "Of these, the runs added for the analysis of the band edges (methods run: r²SCAN+U) used 2.2 vCPU-hours.", "A calculation may also rest on runs that weren't added for it."]}}